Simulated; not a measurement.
{"formula": "MgFeCrO4", "space_group": "P4_122", "property": "band gap and magnetic moments under pressure", "method": {"name": "r²SCAN+U (U = 2.5 eV on Fe and 1 eV on Cr), from cells of slightly less and more volume with the shape and atoms relaxed, at 0 K", "program": "dft", "known_error": "In our tests of r²SCAN on nine mostly stiff crystals without moments, the gap's dE/d ln V was on average 1.0 eV from the measured one and its dE/dP 7 meV per GPa, though a soft crystal's error per GPa can be many times that, and those tests say nothing of a magnet's slopes."}, "notes": ["The remaining notes are on the crystal's structure and ground state.", "In our tests on oxides, the gap in r²SCAN with a U missed measured ones by 0.5 eV on average, and was about as often too wide as too narrow.", "r²SCAN+U can choose the wrong magnetic order, or give one to a crystal that really has none."], "structure": {"cell": {"a": 5.94, "c": 8.41}, "sites": [["Mg", "4c", 0.2519, 0.2519, 0.375], ["Fe", "4a", 0, 0.2524, 0], ["Cr", "4b", 0.5, 0.2497, 0], ["O", "8d", 0.0214, 0.2536, 0.7584], ["O", "8d", 0.2544, 0.4797, 0.9869]], "relaxed_in": "r²SCAN+U (U = 2.5 eV on Fe and 1 eV on Cr)", "starting_structure": "a calculated one from the Open Quantum Materials Database"}, "values": {"gap_slope_with_pressure_meV_per_GPa": -6.8, "gap_slope_with_log_volume_eV": 1.22, "least_direct_gap_slope_with_log_volume_eV": 1.22, "log_moment_slope_with_log_volume": 0.16, "hydrostatic_bulk_modulus_GPa": 180}, "ground_state": {"method": "r²SCAN+U", "program": "dft", "energy_above_hull_meV_per_atom": 18, "band_gap_eV": 1.98, "magnetic_order": "ferrimagnetic"}, "notes_on_the_results": {"notes": ["With 2% less and more volume (steps of 0.02 in ln V), and the shape and atoms relaxed, in the same magnetic order, the pressure changes by +3.75 and −3.45 GPa, which is a bulk modulus of 180 GPa. Each 1% of volume changes a by 0.34% and c by 0.32%.", "The r²SCAN+U gap changes by −25 meV when squeezed and by +24 meV when stretched, so dE/d ln V is 1.22 eV and dE/dP is −6.8 meV per GPa.", "The gap stays direct, so the least direct gap has nearly the same slope.", "The integral of the spin density's size, which is 1.12 μB per atom, changes by −0.31% when squeezed and by +0.31% when stretched, so d ln m/d ln V is 0.16. The net moment doesn't change."]}, "run_times": {"this_property": ["r²SCAN+U relaxation in a fixed cell, 5 runs (28 atoms, 150 k-points, spin-polarised): from 37 s (2 steps) to 53 s (4 steps) on 16 vCPUs, summing to 4.0 min.", "r²SCAN+U single point with band energies, 3 runs (28 atoms, 150 k-points, bands at 17 k-points, spin-polarised): 26 to 31 s each on 16 vCPUs (AMD EPYC), summing to 84 s.", "Together these used 87 vCPU-minutes."]}}